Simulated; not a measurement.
{"formula": "CsYCdSe3", "space_group": "Cmcm", "property": "an insulator's quasiparticle gap, as photoemission measures it", "method": {"name": "G₀W₀, starting from the crystal as relaxed in r²SCAN+rVV10", "program": "dft", "settings": {"start": "PBE"}, "as_run": ["G₀W₀ from PBE, by the DFT code, on the structure that r²SCAN+rVV10 relaxed in the DFT code, with the screening's full dependence on frequency and without spin–orbit coupling or phonons."], "by_quantity": ["band gap, least direct gap: G₀W₀ from PBE"], "in_general": "One step of many-body perturbation theory corrects a starting functional's band edges for screened exchange and correlation. Excitons, phonons and spin–orbit coupling, which usually lower absorption edges, are left out. Started from r²SCAN it averaged 0.1 eV above 24 simple solids' measured gaps, and started from HSE06 0.3, scattering by 0.2. From r²SCAN, shallow filled d levels left gaps too narrow, by 1.4 eV in CuCl and 0.5 in ZnO, probably partly because our basis is incomplete. The DFT code calculates the quasiparticle levels. Our own scripts extrapolate them in plane waves and k-points, interpolate the corrections onto the crystal's denser bands, and for heavy atoms may estimate spin–orbit coupling from its effect in r²SCAN.", "caveats": ["One step of GW depends on its start. From PBE it usually leaves gaps too narrow, most with shallow filled d levels, or where it more than doubles PBE's gap."]}, "notes": ["G₀W₀ from PBE, by the DFT code, on the structure that r²SCAN+rVV10 relaxed in the DFT code, with the screening's full dependence on frequency and without spin–orbit coupling or phonons."], "structure": {"cell": {"a": 4.247, "b": 15.82, "c": 11.094}, "sites": [["Cs", "4c", 0, 0.2571, 0.25], ["Y", "4a", 0, 0, 0], ["Cd", "4c", 0, 0.5431, 0.25], ["Se", "4c", 0, 0.9407, 0.25], ["Se", "8f", 0, 0.379, 0.5444]], "relaxed_in": "r²SCAN+rVV10", "starting_structure": "a measured one from the Crystallography Open Database"}, "values": {"band_gap_by_G₀W₀_from_PBE_in_eV": 3.45, "least_direct_gap_by_G₀W₀_from_PBE_in_eV": 3.45, "excess_of_the_least_direct_gap_over_the_band_gap_by_G₀W₀_from_PBE_in_eV": 0}, "notes_on_the_results": {"notes": ["Band gap by G₀W₀: 3.45 eV, direct, at Γ. In r²SCAN+rVV10 the conduction-band bottom lies elsewhere, at the zone-boundary point k = (0, 1, 0). G₀W₀ puts the band there 0.28 eV above its own bottom. Here k is in the reciprocal axes of the conventional cell.", "In PBE, G₀W₀'s two edge states lie 2.19 eV apart. With bare exact exchange in place of PBE's exchange and correlation they would lie 8.6 eV apart, so screening takes back 5.2 eV. The quasiparticles' weights Z are 0.77 at the top and 0.80 at the bottom.", "Convergence: 20 k-points, with the screening and the empty bands cut off at 100 eV, give an unconverged 3.29 eV. Extrapolating the mesh, from 10 and 20 points, changes that by +0.02 eV. Extrapolating the basis, by runs with harder PAW files and cutoffs of up to 260 eV on a coarser mesh, and by a remainder that is fitted to higher cutoffs in small cells, changes it by +0.14 eV. The numerical error is about ±0.06 eV, mostly from the basis.", "Spin–orbit coupling narrows r²SCAN's gap by 0.10 eV."], "on_the_method": {"caveats": ["The numerical error is about ±0.06 eV, mostly from the basis."], "uncertainty_of_the_calculation": {"band gap": "0.06 eV"}}}, "run_times": {"this_calculation": ["G₀W₀@PBE quasiparticle energies with their ground state, 3 runs (12 atoms): from 3.1 min (4 k-points, 934 bands, 100 eV screening cutoff) to 9.8 min (10 k-points, 934 bands, 100 eV screening cutoff) on 4 vCPUs (AMD EPYC), summing to 18 min.", "G₀W₀@PBE quasiparticle energies with their ground state, 2 runs (12 atoms): 9.5 min (4 k-points, 1,882 bands, 165 eV screening cutoff) and 13 min (20 k-points, 934 bands, 100 eV screening cutoff) on 16 vCPUs.", "G₀W₀@PBE quasiparticle energies with their ground state (12 atoms, 4 k-points, 3,636 bands, 260 eV screening cutoff): 15 min on 60 vCPUs (AMD EPYC).", "r²SCAN+rVV10 single point with band energies (12 atoms, 24 k-points, bands at 8 k-points): 13 s on 4 vCPUs (AMD EPYC).", "r²SCAN single point, 2 runs (12 atoms): 15 s (24 k-points) and 19 s (120 k-points) on 4 vCPUs (AMD EPYC).", "r²SCAN single point with band energies (12 atoms, 24 k-points, bands at 49 k-points): 9 s on 16 vCPUs (Intel Xeon).", "r²SCAN single point with band energies (12 atoms, 24 k-points, bands at 8 k-points): 12 s on 4 vCPUs (AMD EPYC).", "r²SCAN+SOC single point with band energies (12 atoms, 24 k-points, with a search for the band edges over many further k-points): 56 s on 16 vCPUs (AMD EPYC).", "Together these used 22 vCPU-hours."]}}